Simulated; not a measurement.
{"formula": "Hf2CN", "space_group": "P4/mmm", "property": "electric field gradients and quadrupole couplings", "method": {"name": "r²SCAN", "program": "dft", "known_error": "In our tests on 74 crystals, 83 quadrupole couplings of various elements lay typically 10% from the measured ones, and within 25% four times in five, though small ones can be far off."}, "notes": ["The gradients are for atoms at rest. Vzz is the tensor's principal value of largest size. A coupling is the size of eQVzz/h, for the isotope's tabulated quadrupole moment Q (Stone, IAEA, INDC(NDS)-0833, 2021). A site's number counts its element's sites in the structure's order.", "Spin–orbit coupling is left out, which can move the gradients at and beside Hf. In our tests it moved some heavy elements' by next to nothing, and Bi's in Bi₂Se₃ by over half."], "caution": "Some of these results are doubtful; see the notes after them.", "structure": {"cell": {"a": 3.242, "c": 4.579}, "sites": [["Hf", "1a", 0, 0, 0], ["Hf", "1d", 0.5, 0.5, 0.5], ["C", "1b", 0, 0, 0.5], ["N", "1c", 0.5, 0.5, 0]], "relaxed_in": "r²SCAN", "starting_structure": "a calculated one from the Open Quantum Materials Database"}, "values": {"sites": {"Hf1": {"Vzz_1e21_V_per_m2": -22.4, "asymmetry": 0.0, "isotope": "177Hf", "quadrupole_coupling_size_MHz": 1824, "highest_NQR_line_MHz": 391}, "Hf2": {"Vzz_1e21_V_per_m2": 21.2, "asymmetry": 0.0, "isotope": "177Hf", "quadrupole_coupling_size_MHz": 1731, "highest_NQR_line_MHz": 371}, "C": {"Vzz_1e21_V_per_m2": 0.15, "asymmetry": 0.0}, "N": {"Vzz_1e21_V_per_m2": -0.43, "asymmetry": 0.0, "Vzz_axis": "along c (towards a neighbouring Hf)", "isotope": "14N", "quadrupole_coupling_size_MHz": 0.21, "highest_NQR_line_MHz": 0.158}}}, "ground_state": {"method": "r²SCAN", "program": "dft", "energy_above_hull_meV_per_atom": 12, "magnetic_order": "none"}, "notes_on_the_results": {"notes": ["At N, a coarser mesh of k-points changes the gradient by 8%.", "By Löwdin's projections, N's p orbital along the axis of Vzz holds 1.42 electrons, and the two across it 1.42 each on average. These counts move charge from anions to cations, so they compare only between sites with like neighbours, and to about 0.03 electron. In our tests an imbalance of under 0.2 electron followed the gradient poorly.", "At Hf1, Hf2 and C, a coarser mesh of k-points may change the gradient by up to a quarter, or by 0.04 × 10²¹ V/m² where it is small.", "The remaining notes are on the crystal's structure and ground state.", "The crystal lies 12 meV per atom above another structure of this formula, one from our own calculations in space group I4_1/amd."]}, "run_times": {"this_property": ["r²SCAN single point with electric field gradients (4 atoms, 19,584 k-points): 17 s on 16 vCPUs (AMD EPYC).", "r²SCAN single point with electric field gradients (4 atoms, 7,776 k-points): 24 s on 4 vCPUs (AMD EPYC).", "r²SCAN single point (4 atoms, 4,356 k-points): 20 s on 4 vCPUs (AMD EPYC).", "Together these used 7.5 vCPU-minutes."]}}